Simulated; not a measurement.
{"formula": "LaNiRhGaSn", "space_group": "P4/nmm", "property": "relaxed structure and formation energy", "method": {"name": "r²SCAN", "program": "dft", "known_error": "On alloys and other crystals with few anions or none in our tests, it missed measured formation enthalpies by 0.05 eV per atom and volumes by 1.5% on average. Its competing phases and elements may have used any of our builds. Put on one zero, their energies agreed within 0.13 meV per atom in nine of ten, but about one magnetic run in fifty ended in another state."}, "notes": ["A learned potential took the relaxation's first steps, and DFT finished it. No distortion of lower symmetry was looked for, except any that an order of spins or orbitals brings, so the crystal may be unstable against one.", "The values with spin–orbit coupling rest on a further run, with no atom moved. All the others leave it out.", "The hull is built from a list of measured and predicted phases of these elements, in the same method. Most of those were relaxed by a learned potential and then loosely by DFT, which in a few left the potential's cell as it was.", "In our tests the cohesive energies of 22 transition metals missed by 0.4 eV per atom on average, and a compound carries its elements' errors in proportion.", "The states at the Fermi level are averaged over about 0.1 eV.", "Our list of phases has no other structure of this formula, so none was compared.", "r²SCAN puts grey tin, the reference for Sn, about 0.1 eV per atom too far below white tin, the metal (against the real difference in Mehl et al., arXiv:2010.07168). So a metal's formation energy can be about 0.1 eV too high for each Sn atom, as our fit to measured intermetallics also finds, with a wide scatter. That changes its energy above the hull only where elemental Sn is a competing phase."], "structure": {"origin_choice": 2, "cell": {"a": 4.471, "c": 9.919}, "sites": [["La", "2c", 0.25, 0.25, 0.2437], ["Ni", "2a", 0.75, 0.25, 0], ["Rh", "2c", 0.25, 0.25, 0.6074], ["Ga", "2b", 0.75, 0.25, 0.5], ["Sn", "2c", 0.25, 0.25, 0.8745]], "relaxed_in": "r²SCAN", "before_relaxation": {"source": "a calculated one from the Open Quantum Materials Database", "space_group": "P4/nmm", "origin_choice": 2, "cell": {"a": 4.468, "c": 10.094}, "sites": [["La", "2c", 0.25, 0.25, 0.2472], ["Ni", "2a", 0.75, 0.25, 0], ["Rh", "2c", 0.25, 0.25, 0.6145], ["Ga", "2b", 0.75, 0.25, 0.5], ["Sn", "2c", 0.25, 0.25, 0.8767]]}}, "values": {"formation_energy_eV_per_atom": -0.689, "energy_above_hull_meV_per_atom": 51, "cohesive_energy_eV_per_atom": 4.71, "band_gap_eV": 0.0, "states_at_fermi_level_per_eV_per_atom": 0.82, "unenhanced_sommerfeld_coefficient_mJ_per_K2_per_mol_of_atoms": 1.93, "density_g_per_cm3": 8.19, "volume_Å3_per_atom": 19.83, "magnetic_order": "none", "formation_energy_with_spin_orbit_eV_per_atom": -0.689, "band_gap_with_spin_orbit_eV": 0.0, "states_at_fermi_level_with_spin_orbit_per_eV_per_atom": 0.83, "dimensions_of_bonding": 3, "is_polar": false, "nearest_neighbours_Å": {"Rh–Ga": 2.48, "Ni–Sn": 2.56, "La–Ni": 3.29}, "neighbours": {"La": "4 Ni at 3.29 Å, 4 Sn at 3.37 Å, 4 Ga at 3.39 Å and 5 Rh (4 at 3.49 and 1 at 3.61 Å) [1 more Sn at 3.66 Å]", "Ni": "4 Sn at 2.56 Å, 4 Ni at 3.16 Å and 4 La at 3.29 Å", "Rh": "4 Ga at 2.48 Å, 1 Sn at 2.65 Å and 5 La (4 at 3.49 and 1 at 3.61 Å)", "Ga": "4 Rh at 2.48 Å, 4 Ga at 3.16 Å and 4 La at 3.39 Å", "Sn": "4 Ni at 2.56 Å, 1 Rh at 2.65 Å and 4 La at 3.37 Å [1 more La at 3.66 Å]"}, "shortest_distances_of_other_pairs_Å": {"Rh–Rh": 3.81}, "lowest_mixture_of_other_formulas": [{"formula": "LaRh2Ga2", "space_group": "I4/mmm", "share_of_atoms": 0.4, "formation_energy_eV_per_atom": -0.9, "structure_is_from": "OQMD"}, {"formula": "LaNiSn2", "space_group": "Cmcm", "share_of_atoms": 0.32, "formation_energy_eV_per_atom": -0.698, "structure_is_from": "the Materials Project"}, {"formula": "Ni3Ga", "space_group": "Pm-3m", "share_of_atoms": 0.16, "formation_energy_eV_per_atom": -0.278, "structure_is_from": "the Materials Project"}, {"formula": "LaRhSn", "space_group": "P-62m", "share_of_atoms": 0.12, "formation_energy_eV_per_atom": -0.937, "structure_is_from": "the Materials Project"}], "energy_above_that_mixture_meV_per_atom": 51}, "notes_on_the_results": {"notes": ["The formation energy is relative to double hcp La, ferromagnetic fcc Ni, fcc Rh, α-Ga and grey Sn.", "No lower state came from starting with parallel or opposed spins."]}, "run_times": {"relaxation_and_ground_state": ["The learned potential PET-OMat, first guess at the structure, which DFT may not use (10 atoms): 13 s on 4 vCPUs (AMD EPYC).", "r²SCAN single point, 14 runs (10 atoms): from 11 s (192 k-points, light settings) to 50 s (192 k-points, spin-polarised, light settings) on 4 vCPUs (Intel Xeon), summing to 5.8 min.", "r²SCAN single point, 3 runs (20 atoms, spin-polarised, light settings): from 13 s (100 k-points) to 21 s (96 k-points) on 16 vCPUs (AMD EPYC), summing to 53 s.", "r²SCAN relaxation, 2 runs (10 atoms): 9 s (196 k-points, 6 steps) and 16 s (432 k-points, 3 steps) on 16 vCPUs.", "r²SCAN single point with band energies (10 atoms, 256 k-points, bands at 115 k-points): 8 s on 16 vCPUs (AMD EPYC).", "r²SCAN single point with density of states (10 atoms, 147 k-points, 1,176-point k-mesh for the density of states): 13 s on 16 vCPUs (Intel Xeon).", "r²SCAN+SOC single point with density of states (10 atoms, 147 k-points, 1,176-point k-mesh for the density of states): 33 s on 16 vCPUs (Intel Xeon).", "Together these used 59 vCPU-minutes."]}}